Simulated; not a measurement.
{"formula": "Zr2FePd9", "space_group": "P4/mmm", "property": "magnetocrystalline anisotropy and orbital moments", "method": {"name": "r²SCAN with spin–orbit coupling, in the projected form, by second variation, summed by tetrahedra", "program": "dft", "known_error": "On 20 ferromagnetic metals in our tests, given their measured structures and orders, it had the measured easy direction for 16 and the anisotropy constant within a factor of two for 10, but another order can reverse its sign. r²SCAN has no unique form for spins that can tilt. On 60 random magnets with small cells, in the DFT code but with smearing, older PAW data and coarser k-meshes, the spin–orbit part in its multicollinear form, which we trust less, differed from the projected form's by a median of 21%, and had the other sign for 6. In the projected form, second variation came within 10% of self-consistent runs for 56 of the 58 of those that had both."}, "notes": ["In the calculated order, spins are opposed in half of the Fe–Fe pairs at 3.96 Å and in all at 5.61 Å. The real crystal's pattern can be another.", "The anisotropy is for 0 K, and includes the dipolar energy. We haven't tested the orbital moments against measurements.", "An element's sites are numbered as they come in the structure.", "The remaining notes are on the crystal's structure and ground state.", "r²SCAN can give a metal moments that are too large, or that the real one lacks, and can choose the wrong order."], "caution": "Some of these results are doubtful; see the notes after them.", "values": {"anisotropy_constant_MJ_per_m3": 0.035, "anisotropy_energy_meV_per_magnetic_atom": 0.041, "easy_axis": "a", "hard_axis": "b", "direction_is_clear_of_the_k_point_error": true, "orbital_moments_μB": {"spins along a": {"Fe": 0.061, "Pd4": 0.009}, "spins along c": {"Fe": 0.058, "Pd4": 0.009}}}, "structure": {"cell": {"a": 3.965, "c": 11.816}, "sites": [["Zr", "2g", 0, 0, 0.3265], ["Fe", "1a", 0, 0, 0], ["Pd", "1c", 0.5, 0.5, 0], ["Pd", "2e", 0, 0.5, 0.5], ["Pd", "2h", 0.5, 0.5, 0.3312], ["Pd", "4i", 0, 0.5, 0.1613]], "relaxed_in": "r²SCAN", "starting_structure": "a calculated one from the Alexandria database"}, "ground_state": {"method": "r²SCAN", "program": "dft", "energy_above_hull_meV_per_atom": 0, "magnetic_order": "antiferromagnetic"}, "notes_on_the_results": {"notes": ["Spin–orbit coupling is added to the collinear state by second variation. In r²SCAN the spin moments within atomic spheres are Fe ±3.66; Pd4 ±0.06 and 0.00 μB.", "The easiest direction is a. Spins along c cost 0.041 meV per magnetic atom more, and along b, the hardest, 0.124. The barrier between the first two is K = 0.0352 MJ/m³, to within about 0.0074 from the k-points and how they are summed. The order has less symmetry than the crystal, and this is for the domain whose spins are reversed by the shortest step along b and kept by that along a.", "In meV per magnetic atom, the energy along c less that along a is made of +0.0058 from spin–orbit coupling in second variation with smearing, +0.0138 from removing the smearing and +0.0212 from the dipolar fields between the atoms (without a sample's shape). Half the change in each element's spin–orbit energy is Zr +0.0260, Fe +0.0273, Pd −0.0543. That splits what two elements cause together equally between them, and would add up to the first part if second order were exact. The shares leave out what removing the smearing adds, so they are at best a rough guide to which element causes the anisotropy.", "Orbital moments are means over a site's atoms, projected on orthogonalised (Löwdin) atomic orbitals, in second variation, and positive where parallel to the atom's spin.", "The elements' parts nearly cancel, so second variation may be far off a self-consistent result.", "The dipolar part is summed over the spin density of the run without spin–orbit coupling. It leaves out each atom's field on itself, taking an atom to be all the points that lie nearest to it. With touching spheres as the atoms, it would be +0.0211 meV per magnetic atom, in place of +0.0212.", "In its projected form, r²SCAN sees the spin density only along the direction that is being tested, so a tilt of the spins away from that direction has no exchange field.", "The finest k-mesh has 1,200 points. The directions' energies are summed on it by tetrahedra, which have no smearing but converge more slowly with the k-mesh. The density, the spin and orbital moments and the elements' shares have a Gaussian smearing of 0.1 eV. The PAW data and the cutoff, of 561 eV, are the defaults of the DFT code."]}, "run_times": {"this_property": ["r²SCAN single point (24 atoms, 150 k-points, spin-polarised): 2.0 min on 16 vCPUs (Intel Xeon).", "NumPy and SciPy, dipolar sum over the spin density: 28 s on 16 vCPUs (Intel Xeon).", "r²SCAN single point with force-theorem magnetic anisotropy, continued from the converged state (24 atoms, 150 k-points, 1,200-point k-mesh for the non-self-consistent bands, spin-polarised): 20 min on 16 vCPUs (Intel Xeon).", "Together these used 6.0 vCPU-hours."]}}